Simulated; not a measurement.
{"formula": "Cr2AlC", "space_group": "R-3m", "property": "Raman spectrum", "method": {"name": "harmonic modes at Γ, from force constants by displacements in r²SCAN", "program": "The DFT code, with our own scripts for the modes and their symmetries", "known_error": "In our tests on 8 metals, half of 23 measured Raman lines were met within 2.1%, but three were 13 to 15% off."}, "notes": ["The lines' areas aren't calculated.", "Scattering by magnons is left out.", "The k-points can move a metal's low modes far: in our tests a denser mesh raised one by half in one metal, and made a large imaginary one real in another.", "The remaining notes are on the crystal's structure and ground state.", "r²SCAN puts the magnetic metals Cr, Fe and Co too low in energy beside many of their compounds, so one that has been made can seem unstable, most of all where that element is among its competing phases.", "r²SCAN can give a metal moments that are too large, or that the real one lacks, and can choose the wrong order."], "caution": "Some of these results are doubtful; see the notes after them.", "structure": {"cell": {"a": 2.922, "c": 19.261}, "sites": [["Cr", "6c", 0, 0, 0.2218], ["Al", "3a", 0, 0, 0], ["C", "3b", 0, 0, 0.5]], "relaxed_in": "r²SCAN", "starting_structure": "a calculated one from the Alexandria database"}, "values": {"lines_allowed_by_symmetry": 2, "strongest_line_cm-1": null, "strongest_line_percent_of_area": null, "strongest_line_efficiency_1e-9_per_cm_per_sr": null, "total_efficiency_1e-9_per_cm_per_sr": null, "lines": [{"frequency_cm-1": 247, "symmetry": "Eg", "kinetic_energy_and_motion": "Cr 100%"}, {"frequency_cm-1": 325, "symmetry": "A1g", "kinetic_energy_and_motion": "Cr 100%"}], "optical_modes_by_where_symmetry_allows_them": {"Raman": "A1g + Eg", "infrared": "2A2u + 2Eu"}}, "ground_state": {"method": "r²SCAN", "program": "dft", "energy_above_hull_meV_per_atom": 55, "magnetic_order": "antiferromagnetic"}, "notes_on_the_results": {"notes": ["In r²SCAN the crystal has no gap, so any laser would be in resonance.", "A separate calculation of its harmonic spectrum, by frozen waves, found no imaginary mode at its own wavevectors.", "The remaining notes are on the crystal's structure and ground state.", "The crystal lies 55 meV per atom above another structure of this formula, one from the Materials Project in space group P6_3/mmc."]}, "run_times": {"this_property": ["r²SCAN finite-difference Γ-point phonons with their ground state (8 atoms, 1,323 k-points, spin-polarised): 8.2 min on 16 vCPUs (Intel Xeon)."]}}